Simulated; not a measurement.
{"compound": "Cu(O2CtBu)", "formula": "C5H9CuO2", "g_per_mol": 164.7, "ligands_with_charges_guessed_from_their_bond_lengths": {"O2CtBu": "CC(C)(C)C(=O)[O-]"}, "crystal": "The start is a measured structure (at 173 K, Sugiura et al., 2006, doi:10.1021/ic060989b; COD 4332873). As it's used here, it's in P-1 and is made of endless chains, with 10 C5H9CuO2 in a primitive cell.", "method": "Plane-wave PAW DFT in VASP 6.6.1, at 520 eV, without spin–orbit coupling. rev-vdW-DF2 relaxed the crystal, with its cell and in its starting symmetry unless a mode at Γ proved clearly unstable, and the free molecule. r²SCAN-D4, r²SCAN+rVV10 and, in all but the dearest crystals, PBE0-D4 are single points on those structures. The compound is taken to stay this crystal and to evaporate whole: melting, other crystal forms, the loss of a ligand and decomposition weren't calculated, so a value doesn't show that it can be sublimed. Each molecule is in a cube that keeps it over 9 Å from its images, with a dipole correction. The crystal's k-mesh is 3×2×1 for its energies, in a primitive cell of 6.2×13.0×20.8 Å, and repeats over at least 10.5 Å for its relaxation. PBE0's exact exchange is cut off at 7 Å in both phases. No other size of molecule was tried in the vapour. Its vibrations weren't calculated, so it has no vapour pressure, and the crystal's stability is untested.", "known_errors": ["In a check against measurements, rev-vdW-DF2 met our marks for enthalpies and temperatures, but missed our mark for changes between like compounds. They're mostly halides, carbonyls, cyclopentadienyls and β-diketonates, with no amide or alkoxide. Some vibrations, single points and gases' shapes were redone after its first scores.", "On 69 measured crystals the enthalpy's mean error was 13% in rev-vdW-DF2, 13% in r²SCAN-D4, 19% in r²SCAN+rVV10 and 11% in PBE0-D4, with biases of +8%, +3%, +17% and +3%. Part of that is the measurements', as two of one compound differ by 13% on average, in the 39 that have several. In rev-vdW-DF2 the change between 92 like pairs was off by 14 kJ/mol (81% of its mean size), with the right sign in 40 of the 53 changes of 10 kJ/mol or more.", "On 29, the kelvins at which a measured pressure is reached were off by 8%, 12%, 8% and 12%, in that order of methods, and the pressures by a mean 1.0, 1.6, 1.0 and 1.7 powers of ten. For the 16 metal-organics, hypothetical packings included, log10 of the calculated pressure over the measured one averaged +1.2, +1.9, +0.1 and +2.4, and 9 M(acac)3's entropies of sublimation were 12 to 20% too high, which r²SCAN+rVV10's high enthalpies offset.", "Hypothetical packings were off by 24% in 25 enthalpies and 15% in 6 temperatures, in rev-vdW-DF2. The worst temperature, ZrBr4's, was off by -44%.", "A second DFT program, our DFT code, repeated 44 early crystals' static energies on the same structures. It differed by a mean 1.5% in r²SCAN+rVV10, but was always lower in rev-vdW-DF2: by 4 to 7% for compounds with carbon, and by up to 18% for halides.", "In small crystals, 680 eV (six tested) or finer grids (five) moved the static energies by 0.6% at most. Another 3 Å on the least vacuum and the mesh's least repeat (eleven) moved them by up to 0.3%, or 2% in SbI3. A larger cell for the vibrations moved six crystals' entropies by up to 1.6%, and their lowest optical modes by up to 7%, but in 39 whose first cell had forces of over 0.04 eV/Å it moved the entropy by up to 6%, and in 17 of those a low mode by 10 to 58%. ", "For a random 30 early molecules of over 35 atoms, a longer search of the gas's shapes, from another seed, gained at most 0.6 kJ/mol (0.3% of the static energy). "], "spin": {"net_unpaired_electrons": "0", "about": "No other spin of the crystal's own molecule was calculated."}, "sublimation": [{"change": "Cu(O2CtBu), crystal → Cu(O2CtBu), gas", "static_energy_kJ_per_mol": {"rev-vdW-DF2": 270.4, "r²SCAN-D4": 295.7, "r²SCAN+rVV10": 303.5, "PBE0-D4": 259.4, "range": "44.1 kJ/mol, 16% of their mean size"}, "enthalpy_at_298_K_kJ_per_mol_guessed_as_2RT_less": {"rev-vdW-DF2": 265.4, "r²SCAN-D4": 290.7, "r²SCAN+rVV10": 298.5, "PBE0-D4": 254.5, "range": "44.0 kJ/mol, 16% of their mean size"}}, {"change": "2 Cu(O2CtBu), crystal → Cu2C10H18O4 (the dimer), gas", "static_energy_kJ_per_mol": {"rev-vdW-DF2": 144.9, "r²SCAN-D4": 161.5, "r²SCAN+rVV10": 173.8, "PBE0-D4": 136.4, "range": "37.4 kJ/mol, 24% of their mean size"}, "enthalpy_at_298_K_kJ_per_mol_guessed_as_2RT_less": {"rev-vdW-DF2": 140.0, "r²SCAN-D4": 156.5, "r²SCAN+rVV10": 168.8, "PBE0-D4": 131.4, "range": "37.4 kJ/mol, 25% of their mean size"}}], "parts_of_the_first_static_energy_kJ_per_mol": {"the_D4_term_of_r²SCAN-D4": 36.6, "the_D4_term_of_PBE0-D4": 69.3}, "in_rev-vdW-DF2": {"crystal": {"density_g_per_cm3": 1.68, "space_group": "P-1", "hall_symbol": "-P 1", "cell_Å_and_degrees": [6.197, 12.985, 20.758, 92.98, 95.517, 100.943], "fractional_sites": "Cu 0.7103 0.3210 0.2660; Cu 0.7742 0.1428 0.2059; Cu 0.0655 0.2420 0.3078; Cu 0.1996 0.2411 0.1885; Cu 0.4089 0.1399 0.2775; O 0.7190 0.2134 0.1314; O 0.7299 0.3715 0.1835; O 0.9671 0.1167 0.3462; O 0.7968 0.0260 0.2537; O 0.2614 0.3874 0.2039; O 0.1866 0.3855 0.3082; O 0.3191 0.0265 0.2146; O 0.1416 0.1113 0.1406; O 0.7090 0.3383 0.3560; O 0.4676 0.1875 0.3653; C 0.7211 0.3121 0.1321; C 0.9431 0.3548 0.0412; C 0.6916 0.4752 0.0735; C 0.5292 0.2950 0.0197; C 0.7194 0.3606 0.0665; C 0.8653 0.0323 0.3141; C 0.5635 0.8989 0.3462; C 0.9196 0.9496 0.4201; C 0.9132 0.8467 0.3136; C 0.8171 0.9316 0.3494; C 0.2550 0.4330 0.2594; C 0.4341 0.5986 0.2111; C 0.5012 0.5754 0.3306; C 0.1265 0.5991 0.2823; C 0.3310 0.5523 0.2700; C 0.2066 0.0294 0.1603; C 0.2365 0.8386 0.1434; C 0.2428 0.9567 0.0506; C 0.8905 0.9007 0.1030; C 0.1449 0.9297 0.1145; C 0.5937 0.2732 0.3892; C 0.3658 0.3019 0.4775; C 0.7599 0.4020 0.4840; C 0.6852 0.2073 0.4963; C 0.6028 0.2975 0.4623; H 0.9682 0.2731 0.0377; H 0.9466 0.3853 0.9926; H 0.0812 0.4025 0.0738; H 0.6928 0.5082 0.0258; H 0.8264 0.5234 0.1069; H 0.5342 0.4809 0.0926; H 0.3682 0.2973 0.0376; H 0.5464 0.2124 0.0144; H 0.5288 0.3273 0.9716; H 0.5202 0.8256 0.3707; H 0.4877 0.8865 0.2955; H 0.4933 0.9600 0.3712; H 0.8829 0.8757 0.4443; H 0.8524 0.0098 0.4465; H 0.1005 0.9757 0.4234; H 0.8893 0.7744 0.3398; H 0.8321 0.8280 0.2637; H 0.0920 0.8733 0.3112; H 0.4886 0.6844 0.2205; H 0.3139 0.5836 0.1673; H 0.5776 0.5642 0.2010; H 0.5553 0.6611 0.3402; H 0.6478 0.5412 0.3238; H 0.4285 0.5425 0.3732; H 0.1759 0.6852 0.2904; H 0.0535 0.5676 0.3253; H 0.9989 0.5809 0.2402; H 0.1668 0.8177 0.1889; H 0.4178 0.8585 0.1537; H 0.1929 0.7688 0.1085; H 0.1911 0.8897 0.0140; H 0.4252 0.9747 0.0582; H 0.1864 0.0255 0.0314; H 0.8194 0.8828 0.1488; H 0.8402 0.8307 0.0686; H 0.8214 0.9657 0.0828; H 0.2526 0.2268 0.4619; H 0.3037 0.3650 0.4522; H 0.3645 0.3184 0.5301; H 0.9286 0.4001 0.4723; H 0.7657 0.4175 0.5369; H 0.7058 0.4679 0.4601; H 0.8474 0.1984 0.4816; H 0.5682 0.1320 0.4842; H 0.7040 0.2247 0.5493"}, "gas": {"Cu(O2CtBu)": {"search": "The learned potential OrbMol-v2 relaxed 24 shaken starts, with its groups turned and its ligands swung about the metal. DFT relaxed the shape that it has in the crystal's start, and the potential's lowest. They ended within 0.3 kJ/mol.", "net_unpaired_electrons": 0, "ligand_atoms_at_bonding_distance": "Cu has 2 O", "dipole_D": 1.35, "structure_Å": "Cu 1.150 1.180 1.126; O -0.570 0.052 1.023; O 0.858 0.272 -0.673; C -0.223 -0.214 -0.179; C -0.233 -2.321 -1.491; C -1.507 -0.306 -2.302; C -2.333 -1.595 -0.300; C -1.092 -1.118 -1.061; H -0.827 -2.980 -2.145; H 0.660 -1.990 -2.038; H 0.089 -2.909 -0.618; H -2.117 -0.939 -2.967; H -0.625 0.042 -2.856; H -2.110 0.571 -2.019; H -2.055 -2.169 0.596; H -2.938 -2.242 -0.955; H -2.953 -0.748 0.024"}, "Cu2C10H18O4 (the dimer)": {"search": "The learned potential OrbMol-v2 relaxed 32 shaken starts, with its groups turned and its ligands swung about the metal. DFT relaxed the shape that it has in the crystal's start, and the potential's lowest. They ended within 0.3 kJ/mol.", "net_unpaired_electrons": 0, "ligand_atoms_at_bonding_distance": "Cu has 2 O (×2)", "dipole_D": 0.01, "structure_Å": "Cu 0.863 -0.868 -0.027; Cu -0.865 0.866 0.023; O 0.234 1.875 -1.084; O -0.242 -1.882 1.070; O 1.847 0.267 -1.118; O -1.843 -0.263 1.126; C 1.371 1.412 -1.451; C -1.373 -1.414 1.448; C 3.575 2.544 -1.613; C 1.562 3.605 -2.691; C 2.531 1.487 -3.647; C -1.584 -3.627 2.649; C -3.601 -2.495 1.650; C -2.472 -1.504 3.672; C 2.250 2.279 -2.355; C -2.249 -2.278 2.357; H 4.236 3.151 -2.251; H 4.085 1.602 -1.369; H 3.400 3.100 -0.678; H 2.220 4.203 -3.340; H 1.347 4.187 -1.783; H 0.611 3.441 -3.218; H 3.179 2.083 -4.308; H 3.035 0.536 -3.423; H 1.598 1.269 -4.189; H -0.615 -3.496 3.150; H -2.239 -4.221 3.305; H -1.411 -4.196 1.724; H -4.095 -1.537 1.443; H -4.257 -3.101 2.295; H -3.468 -3.033 0.698; H -1.518 -1.324 4.192; H -3.118 -2.095 4.339; H -2.954 -0.535 3.481"}}}, "run_times": ["rev-vdW-DF2 relaxation of a crystal and its cell in VASP (170 atoms): 3,979 s on 16 vCPUs (AMD EPYC).", "single points on a crystal, up to r²SCAN+rVV10, in VASP (170 atoms): 1,691 s on 16 vCPUs (AMD EPYC).", "single points on a crystal, up to PBE0, in VASP (170 atoms): 13,105 s on 32 vCPUs (AMD EPYC).", "a search of a molecule's shapes, with the learned potential OrbMol-v2, 4 runs (17 to 34 atoms): 38 to 145 s each on 8 vCPUs (AMD EPYC, Intel Xeon).", "rev-vdW-DF2 relaxation of a molecule in VASP, 4 runs (17 to 34 atoms): 226 to 2,176 s each on 16 vCPUs (AMD EPYC, Intel Xeon).", "single points on a molecule, up to r²SCAN+rVV10, in VASP, 2 runs (17 to 34 atoms): 179 to 849 s each on 16 vCPUs (AMD EPYC).", "single points on a molecule, up to PBE0, in VASP, 2 runs (17 to 34 atoms): 200 to 244 s each on 16 vCPUs (AMD EPYC)."]}